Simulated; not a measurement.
{"formula": "Sc2Zr4Ti", "space_group": "R3m", "property": "magnetic ordering temperature, exchange couplings and magnons", "method": {"name": "r²SCAN linear response, with a classical Monte Carlo", "program": "The DFT code and UppASD 6.0.2"}, "notes": ["The spins are turned slightly, with all the electrons free to relax, and the energy is mapped on E = −Σ J e·e over pairs of unit vectors, so a positive J favours parallel spins.", "The response is on a k-mesh of 625 points, with 82 empty bands and a smearing of 0.1 eV.", "The model leaves out anisotropy, which can hold a collinear order against a small gain.", "The Curie–Weiss temperature is much rougher than an ordering temperature, and can have the wrong sign where couplings compete.", "A coupling's neighbours are the number of such pairs that an atom of its first site has, on average.", "An element's sites are numbered as they come in the structure."], "caution": "Some of these results are doubtful; see the notes after them.", "structure": {"cell": {"a": 3.22, "c": 53.632}, "sites": [["Sc", "3a", 0, 0, 0], ["Sc", "3a", 0, 0, 0.0974], ["Zr", "3a", 0, 0, 0.1947], ["Zr", "3a", 0, 0, 0.2826], ["Zr", "3a", 0, 0, 0.7158], ["Zr", "3a", 0, 0, 0.813], ["Ti", "3a", 0, 0, 0.9056]], "relaxed_in": "r²SCAN", "starting_structure": "a calculated one from the Alexandria database"}, "values": {"curie_temperature_K": null, "mean_field_temperature_K": null, "curie_weiss_temperature_K": 35, "model_keeps_the_order": false, "magnon_bandwidth_meV": null, "mean_spins_with_what_they_induce_μB": {"Sc1": 0.44}, "chief_couplings": [{"pair": "Sc1–Sc1", "distance_Å": 3.22, "neighbours": 6, "J_meV": 3.98}, {"pair": "Sc1–Sc1", "distance_Å": 5.58, "neighbours": 6, "J_meV": -1.14}, {"pair": "Sc1–Sc1", "distance_Å": 6.44, "neighbours": 6, "J_meV": -2.31}, {"pair": "Sc1–Sc1", "distance_Å": 8.52, "neighbours": 12, "J_meV": 0.53}]}, "ground_state": {"method": "r²SCAN", "program": "dft", "energy_above_hull_meV_per_atom": 75, "magnetic_order": "ferromagnetic", "kind_of_order_is_decided_in_this_method": false}, "notes_on_the_results": {"notes": ["No d or f shell in it has a moment of over 0.25 μB, so the model takes the atoms with the largest moments for its spins. Such moments needn't act as rigid spins, so its temperatures may be far off.", "In this calculation it is a metal.", "All of one atom's couplings add up to: Sc1 +9.13 meV. The model fades them out between 7 and 14 Å, and each sum is of the faded ones, though the chief couplings are given whole.", "Cooled in UppASD, the model ends in a spiral or canted state, 3.0 meV per spin below this order. That gain is 39.3% of the cooled state's energy. In that state the Sc1–Sc1 pairs at 3.22 Å that are parallel in this order have a mean cosine of +0.34, and the Sc1–Sc1 pairs at 6.44 Å that are parallel in this order have a mean cosine of −0.45.", "In a classical Monte Carlo (UppASD) the cooled state orders at 15 K, against 58 K in mean field. Since that state isn't the collinear order that was calculated, neither of its temperatures is given as a value. Couplings from small turns may not hold so far from the calculated order, so they suggest only that turning some spins would lower it. In one direction its order has next to no stiffness, since its layers or chains are hardly coupled or since couplings cancel, and a lone layer or chain of such spins never quite orders. So the Monte Carlo's figure is only an estimate: the temperature at which the order spreads across the finite sample that was simulated, or across one of its layers. Whether and where the real crystal orders would depend on its anisotropy and on quantum fluctuations, which are left out. In at least one direction its spins are joined only by pairs over 10.5 Å apart, whose couplings the model mostly or wholly fades out, so the metal's own may be stronger.", "The remaining notes are on the crystal's structure and ground state.", "The magnetic order is undecided, since the lowest states are too close to rank with confidence. DFT often gives a metal weak moments that the real one lacks, so this one's may not be real."]}, "run_times": {"this_property": ["r²SCAN single point (7 atoms, 121 k-points, spin-polarised, light settings): 20 s on 4 vCPUs (AMD EPYC).", "r²SCAN single point with exchange couplings (7 atoms, 625 k-points, spin-polarised): 13 min on 16 vCPUs (AMD EPYC).", "UppASD, classical Heisenberg Monte Carlo temperature scan with the model's ground state (1 spin and 30 couplings per cell, supercells of some thousands of spins): 99 s on 16 vCPUs (AMD EPYC).", "Together these used 3.8 vCPU-hours."]}}